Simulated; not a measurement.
{"formula": "WSe2", "space_group": "P6_3/mmc", "property": "point defect", "of": {"defect": "W vacancy"}, "method": {"name": "r²SCAN+rVV10 supercell at one k-point, searched from several starting structures in PBEsol, corrected for its size, and set against HSE06's band edges, with the energies of the states that are stable or nearly so from a larger supercell of 114 atoms", "program": "VASP 6.6.1, with our DFT code for the band edges and the permittivity, and pydefect 0.10.1 for the correction", "known_error": "This sort of defect wasn't checked systematically, but donors' levels deeper than 0.1 eV were 0.4 eV from measured ones on average, and anion vacancies' 0.6 eV; formation energies were 0.5 eV off for Schottky and Frenkel pairs, nearly all in halides, and a like calculation of neutral oxygen vacancies was 0.8 eV off; those tests had no larger supercell."}, "notes": ["Charges from +2 to −4 were calculated, in a supercell of 54 atoms whose images lie 9.9 Å apart. There, at one mean-value k-point, away from Γ, VASP relaxed 43 defect structures with PBEsol, and then, with r²SCAN+rVV10, the best at each charge that the defect held. A relaxation stops, often at its first step in the second functional, once it is predicted to gain under 4 meV more in the first or 8 meV in the second, and that gain is counted. One that runs out of steps may have up to 50 meV left. The size correction (after Kumagai and Oba) uses a static permittivity of 6.4 to 14.6 by axis.", "The remaining notes are on the crystal's structure and ground state.", "The gap in r²SCAN+rVV10 is typically 20 to 30% too narrow, by our tests."], "caution": "Some of these results are doubtful; see the notes after them.", "values": {"host_band_gap_eV": 1.5, "stable_charges": [0, -1, -2, -3], "transition_levels": [{"charges": "0/-1", "above_valence_band_eV": 0.51, "below_conduction_band_eV": 0.99}, {"charges": "-1/-2", "above_valence_band_eV": 0.93, "below_conduction_band_eV": 0.57}, {"charges": "-2/-3", "above_valence_band_eV": 1.47, "below_conduction_band_eV": 0.03}], "formation_energy_with_fermi_level_at_valence_band_top_eV": {"+2": 4.33, "+1": 3.69, "0": 3.67, "-1": 4.18, "-2": 5.1, "-3": 6.58}, "formation_energy_with_fermi_level_in_mid_gap_eV": 3.43, "growth_for_these_energies": {"favours_the_defect": "most", "chemical_potentials_from_elements_at_0_K_eV": {"W": -1.84}, "in_equilibrium_with": ["elemental Se"]}, "opposite_growth": {"chemical_potentials_from_elements_at_0_K_eV": {"W": 0.0}, "in_equilibrium_with": ["elemental W"], "adds_to_formation_energy_eV": 1.84}, "unpaired_electrons": {"0": 2, "-1": 3, "-2": 0, "-3": 1}, "capture_of_a_carrier": {"charge_before": 0, "captures": "electron", "zero_phonon_line_eV": 0.99, "relaxation_energy_eV": 0.08, "mean_phonon_energy_meV": null, "huang_rhys_factor": null, "classical_barrier_to_nonradiative_capture_eV": null, "emission_peak_if_radiative_eV": 0.91, "emission_width_at_300_K_eV": 0.15}}, "structure": {"cell": {"a": 3.3, "c": 13.149}, "sites": [["W", "2c", "1/3", "2/3", 0.25], ["Se", "4f", "1/3", "2/3", 0.6233]], "relaxed_in": "r²SCAN+rVV10", "starting_structure": "a measured one from the Crystallography Open Database"}, "ground_state": {"method": "r²SCAN+rVV10", "program": "our DFT code", "energy_above_hull_meV_per_atom": 0, "magnetic_order": "none"}, "notes_on_the_results": {"notes": ["Aligned by the mean electrostatic potential, HSE06's valence-band top lies 0.18 eV below r²SCAN+rVV10's, and its conduction-band bottom 0.20 eV above r²SCAN+rVV10's, whose gap is 1.12 eV with the supercell's settings. These values leave out spin–orbit coupling, which narrows the ground state's gap by 0.08 eV. Unless it is said below, a deep level stays put while those edges move, so its depth changes by that edge's shift.", "With r²SCAN+rVV10, VASP also relaxed the states that are stable or nearly so in a larger supercell, of 114 atoms whose images lie 14.4 Å apart, and corrected them likewise. That changed their energies by +0.37 eV at +2, +0.27 eV at +1, +0.22 eV at 0, +0.16 eV at −1, +0.01 eV at −2, +0.01 eV at −3 and +0.21 eV at −4. The results include those changes, while the structures, the relaxation that follows a capture and any other state's energy are the first cell's. Counting from the valence-band top, the first cell alone gave (+1/0) at 0.03 eV; (0/−1) at 0.56 eV; (−1/−2) at 1.08 eV; (−2/−3) at 1.46 eV. A still larger cell might move (−1/−2) and the formation energy by up to as much again, either way.", "No positive state was found to be stable in the gap (though the crossing (+1/0) lies only 0.02 eV inside the valence band).", "At a charge of −3, with one unpaired electron and 58% of the atoms' spin on three W, its 6 nearest Se (at first 2.53 Å away) move by up to 0.1 Å outwards and 0.3 Å inwards. At a charge of −2, its 6 nearest Se (at first 2.53 Å away) move by up to 0.2 Å outwards and 0.4 Å inwards. At a charge of −1, with three unpaired electrons and 73% of the atoms' spin on four W and two Se, its 6 nearest Se (at first 2.53 Å away) move about 0.05 Å inwards. At a charge of 0, with two unpaired electrons and 71% of the atoms' spin on three Se and two W, its 6 nearest Se (at first 2.53 Å away) move by up to 0.2 Å outwards and 0.3 Å inwards.", "At a charge of 0 the defect can capture an electron from the conduction-band bottom, which frees 0.99 eV. The atoms then move, by 2.6 amu^½ Å in mass-weighted distance, and give 0.08 eV to phonons, so the emission peaks at 0.91 eV. They relax too little within the cell for the phonons' energy to be told from noise, but by a classical estimate the band is 0.15 eV wide at half its height at 300 K. As it came, that energy is 16 meV, for a Huang–Rhys factor of 5.0, which is only for information. The two states' parabolas cross 2.5 eV up, which is the classical barrier to capture without light. Any error in HSE06's gap passes into these energies. With so little relaxation the barrier can't be told from noise either. In our tests in GaN, this method's emission peaks were 0.15 to 0.9 eV too low.", "At a charge of −2 or above, the vacancy's holes can bond the anions around it in many ways. So further starting structures brought those anions together, or moved one towards the empty site. The most promising new structures, if any, were also relaxed in r²SCAN+rVV10, and count where it finds them clearly lower. A still lower one isn't ruled out. That near the conduction-band bottom, and at so high a charge, (−2/−3) may not lie in the gap at all, given the error of the correction for the cell's size. Not every starting structure settled in the search for a distortion that traps a hole at a charge of −4, so a lower state at a charge of −3 may have been missed.", "These numbers aren't settled, and are only for information. With the Fermi level at the valence-band top, the formation energy came out at 8.46 eV at a charge of −4.", "At a charge of +2, where it isn't stable, the last carriers may be the band's own, which only so small a cell holds near the defect. The size correction reaches 1.7 eV in the first supercell, so the energy at a charge of −3 is less sure. The level (−2/−3) lies inside r²SCAN's own conduction band, and would leave the gap if it moved with that edge to HSE06's. Each charge's spin was chosen at a k-point that splits degenerate levels, and in PBEsol unless another came close there, so a higher one may be the true one."]}, "run_times": {"this_property": ["Our DFT code, r²SCAN single point, 2 runs (6 atoms): 4 s (363 k-points) and 6 s (98 k-points) on 4 vCPUs.", "Our DFT code, r²SCAN single point with band energies, 3 runs (6 atoms): from 4 s (98 k-points, bands at 27 k-points) to 15 s (243 k-points, bands at 4 k-points) on 4 vCPUs, summing to 28 s.", "Our DFT code, HSE06 single point with band energies (6 atoms, 128 k-points, bands at 3 k-points): 21 s on 16 vCPUs (AMD EPYC).", "Our DFT code, r²SCAN DFPT Γ-point phonons, permittivity and Born charges with their ground state (6 atoms, 128 k-points, further k-points of its own for the field's response): 44 s on 4 vCPUs (AMD EPYC 9R45).", "pydefect, finite-size charge corrections, 54 runs: 2 to 3 s each on 4 vCPUs, summing to 1.9 min.", "Its runs, timed or not, include those on the perfect crystal, and any on an element, but not those behind its hull of competing phases."]}}